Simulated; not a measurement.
{"formula": "RbNaTiO3", "space_group": "C2/c", "property": "spin–orbit splittings at the band edges", "method": {"name": "r²SCAN with spin–orbit coupling", "program": "dft", "known_error": "In our tests on 11 semiconductors with no atom heavier than tellurium, r²SCAN's split-off energies were typically 5% under the measured ones (in Carrier and Wei, arXiv:cond-mat/0403409), while its gaps are usually too narrow, and its spin splittings have had only one test against measurement (Sakano et al., arXiv:1205.3005)."}, "notes": ["The bands, and so the gap, were made self-consistent with spin–orbit coupling, with no atom moved.", "The crystal has an inversion, which with time reversal keeps every level twofold, so no band's spins are split.", "Coordinates of k are in the reciprocal axes of the conventional cell.", "The remaining notes are on the crystal's structure and ground state.", "In a wide-gap oxide of Ti, V, Nb, Ta, Mo or W, the gap in r²SCAN is typically 0 to 15% below the measured edge of absorption, by our tests."], "values": {"r²SCAN_gap_without_the_coupling_eV": 4.07, "r²SCAN_gap_with_the_coupling_eV": 4.07, "valence_top_at": "zone-boundary point k = (0, 1, 0)", "conduction_bottom_at": "Γ", "valence_spin_splitting_meV": 0, "valence_spin_splitting_coefficient_α_eV_Å": 0, "conduction_spin_splitting_meV": 0, "conduction_spin_splitting_coefficient_α_eV_Å": 0}, "structure": {"cell": {"a": 5.879, "b": 10.965, "c": 5.54, "beta": 92.3}, "sites": [["Rb", "4e", 0, 0.2326, 0.25], ["Na", "4e", 0, 0.9244, 0.25], ["Ti", "4e", 0, 0.5517, 0.25], ["O", "4e", 0, 0.7118, 0.25], ["O", "8f", 0.2146, 0.4924, 0.4985]], "relaxed_in": "r²SCAN", "starting_structure": "a calculated one from the Materials Project"}, "ground_state": {"method": "r²SCAN", "program": "dft", "energy_above_hull_meV_per_atom": 0, "magnetic_order": "none"}, "notes_on_the_results": {"notes": ["Without the coupling, neither edge is a threefold level that lies clear of the other bands, so no split-off energy is given."]}, "run_times": {"this_property": ["r²SCAN+SOC single point with band energies (12 atoms, 60 k-points, with a search for the band edges over many further k-points): 12 s on 16 vCPUs (AMD EPYC)."]}}